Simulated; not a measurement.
{"formula": "Ba3PaF10", "space_group": "Cmcm", "property": "band gap", "method": {"name": "HSE06, without phonons or spin–orbit coupling", "program": "dft", "known_error": "We have no test on such magnets, and in our tests on four magnetic dioxides of actinides HSE06 missed the measured gap by 0.3 eV on average."}, "notes": ["Spin–orbit coupling, which is left out, splits a partly filled f shell, and may change this gap markedly.", "Coordinates of k are in the reciprocal axes of the conventional cell.", "The remaining notes are on the crystal's structure and ground state.", "Few compounds of Pa have been made, so a missing competing phase is likelier than usual.", "A partly filled 5f shell has several states in r²SCAN, and a calculation can end in one that is up to 0.1 eV per atom above the lowest, with another gap and another ranking of the magnetic orders.", "r²SCAN puts the filled 5f levels of protactinium too high and the empty ones too low, so the real gap may be much wider than r²SCAN's, as it was by 1.5 to 2 eV in our tests of three dioxides.", "r²SCAN can choose the wrong magnetic order, or give one to a crystal that really has none."], "caution": "The crystal's structure or ground state is in some doubt; see the notes after the results.", "structure": {"cell": {"a": 11.175, "b": 13.481, "c": 6.284}, "sites": [["Ba", "4c", 0, 0.1088, 0.25], ["Ba", "8g", 0.219, 0.3898, 0.25], ["Pa", "4c", 0, 0.6779, 0.25], ["F", "8e", 0.1356, 0, 0], ["F", "8f", 0, 0.4048, 0.0532], ["F", "8g", 0.1768, 0.5912, 0.25], ["F", "16h", 0.1232, 0.2267, 0.5238]], "relaxed_in": "r²SCAN", "starting_structure": "a guess, made by putting other elements into another crystal's structure, and relaxing or resizing it with learned potentials"}, "values": {"band_gap_eV": 3.25, "gap_type": "direct", "valence_top_at": "zone-boundary point k = (0, 1, 0.5)", "conduction_bottom_at": "zone-boundary point k = (0, 1, 0.5)", "least_direct_gap_eV": 3.25, "band_gap_with_spin_orbit_eV": null, "sizes_of_the_largest_moments_within_atomic_spheres_μB": {"Pa": 0.8}}, "ground_state": {"method": "r²SCAN", "program": "dft", "energy_above_hull_meV_per_atom": 0, "band_gap_eV": 0.93, "band_gap_with_spin_orbit_eV": 0.81, "magnetic_order": "ferromagnetic", "kind_of_order_is_decided_in_this_method": false}, "notes_on_the_results": {"notes": ["Both edges belong to the majority spin.", "The valence bands are as high at the zone-boundary point k = (0, 0, 0.5), to within 0.01 eV.", "HSE06 with spin–orbit coupling isn't set up here for magnets. The change that the coupling makes in r²SCAN would leave a gap of 3.13 eV, but what it does to this partly filled shell there needn't hold in HSE06.", "The remaining notes are on the crystal's structure and ground state.", "The ground state's moments on protactinium are the spins alone, without the orbital moments that spin–orbit coupling brings. The real moments on protactinium, and their order, may be quite different, or they may vanish.", "The magnetic order is undecided, since the lowest states are too close to rank with confidence."]}, "run_times": {"this_property": ["HSE06 single point with band energies (28 atoms, 16 k-points, bands at 1 k-point, spin-polarised): 8.3 min on 16 vCPUs (Intel Xeon).", "HSE06 single point with band energies (28 atoms, 16 k-points, bands at 1 k-point, spin-polarised): 5.1 min on 32 vCPUs (Intel Xeon).", "PBEsol+U single point, 2 runs (28 atoms, 8 k-points, spin-polarised): 33 to 41 s each on 4 vCPUs (Intel Xeon).", "PBEsol+U search for the lowest filling of the orbitals (28 atoms, 8 k-points, spin-polarised, light settings): 2.9 min on 4 vCPUs (Intel Xeon).", "Together these used 5.2 vCPU-hours."]}}